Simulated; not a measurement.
{"formula": "CaCu4P2", "space_group": "R-3m", "property": "relaxed structure and formation energy", "method": {"name": "r²SCAN", "program": "dft", "known_error": "On compounds other than oxides and halides in our tests, it missed measured formation enthalpies by 0.06 eV per atom and volumes by 1.6% on average. Its competing phases and elements may have used any of our builds. Put on one zero, their energies agreed within 0.13 meV per atom in nine of ten, but about one magnetic run in fifty ended in another state."}, "notes": ["A learned potential took the relaxation's first steps, and DFT finished it. No distortion of lower symmetry was looked for, except any that an order of spins or orbitals brings, so the crystal may be unstable against one.", "The hull is built from a list of measured and predicted phases of these elements, in the same method. Most of those were relaxed by a learned potential and then loosely by DFT, which in a few left the potential's cell as it was.", "In our tests the cohesive energies of 22 transition metals missed by 0.4 eV per atom on average, and a compound carries its elements' errors in proportion.", "The states at the Fermi level are averaged over about 0.1 eV.", "A label such as Cu1 counts that element's sites, in the structure's order.", "The formation energy is relative to fcc Ca, fcc Cu and black P (measured enthalpies usually start from red P or else from white P, which lies higher)."], "values": {"formation_energy_eV_per_atom": -0.476, "energy_above_hull_meV_per_atom": 38, "cohesive_energy_eV_per_atom": 3.97, "band_gap_eV": 0.0, "states_at_fermi_level_per_eV_per_atom": 0.19, "unenhanced_sommerfeld_coefficient_mJ_per_K2_per_mol_of_atoms": 0.44, "density_g_per_cm3": 5.74, "volume_Å3_per_atom": 14.71, "magnetic_order": "none", "dimensions_of_bonding": 3, "is_polar": false, "nearest_neighbours_Å": {"Cu–P": 2.33, "Ca–P": 2.98}, "neighbours": {"Ca": "6 P at 2.98 Å [CaP₆ octahedron, angles 84 to 96°]", "Cu1": "4 P (1 at 2.34 and 3 at 2.67 Å) and 6 Cu (3 at 2.51 and 3 at 2.53 Å) [CuP₄ tetrahedron, uneven bonds, angles 97 to 120°]", "Cu2": "3 P at 2.33 Å and 3 Cu at 2.53 Å", "P": "7 Cu (3 at 2.33, 1 at 2.34 and 3 at 2.67 Å) and 3 Ca at 2.98 Å"}, "shortest_distances_of_other_pairs_Å": {"Ca–Cu": 3.18, "Ca–Ca": 3.99}, "lowest_mixture_of_other_formulas": [{"formula": "CaCu3P2", "space_group": "C2/m", "share_of_atoms": 0.857, "formation_energy_eV_per_atom": -0.572, "structure_is_from": "Alexandria"}, {"formula": "Cu", "share_of_atoms": 0.143}], "energy_above_that_mixture_meV_per_atom": 14}, "structure": {"cell": {"a": 3.995, "c": 22.359}, "sites": [["Ca", "3a", 0, 0, 0], ["Cu", "6c", 0, 0, 0.1444], ["Cu", "6c", 0, 0, 0.4311], ["P", "6c", 0, 0, 0.2492]], "relaxed_in": "r²SCAN", "before_relaxation": {"source": "a calculated one from the Alexandria database", "space_group": "R-3m", "cell": {"a": 4.029, "c": 22.424}, "sites": [["Ca", "3a", 0, 0, 0], ["Cu", "6c", 0, 0, 0.1445], ["Cu", "6c", 0, 0, 0.4303], ["P", "6c", 0, 0, 0.2499]]}}, "notes_on_the_results": {"notes": ["Through its 6 P, Ca shares faces with 2 Cu, edges with 6 Ca and 6 Cu, and corners with 24 Cu. Through its 4 P, Cu1 shares a face with 1 Ca, edges with 6 Cu, and corners with 9 Ca and 12 Cu (Cu–P–Cu 83 to 142°). Through its 3 P, Cu2 shares edges with 3 Ca and 3 Cu, and corners with 3 Ca and 12 Cu (Cu–P–Cu 83 to 142°).", "The crystal lies 38 meV per atom above another structure of this formula, one from the Materials Project in space group P4_2/mnm. That structure has a formation energy of −0.514 eV per atom and 14.2 Å³ per atom, and is listed with 14 atoms in its primitive cell. On its own mesh of k-points, that structure's gap is zero in r²SCAN. The Materials Project or the COD lists a sample in that space group.", "The relaxed crystal is itself among the listed phases, one built by analogy with a form of CaCu₄As₂.", "No lower state came from starting with parallel spins.", "Its electrons could fill whole bands, but these overlap the next by at least 0.86 eV."]}, "run_times": {"relaxation_and_ground_state": ["The learned potential PET-MAD, first guess at the structure, which DFT may not use (7 atoms): 20 s on 4 vCPUs (AMD EPYC).", "r²SCAN single point, 5 runs (7 atoms): from 7 s (100 k-points, spin-polarised) to 23 s (1,323 k-points) on 4 vCPUs (Intel Xeon), summing to 66 s.", "r²SCAN relaxation (7 atoms, 400 k-points, 4 steps): 18 s on 4 vCPUs (Intel Xeon).", "r²SCAN single point with band energies (7 atoms, 500 k-points, bands at 276 k-points): 10 s on 16 vCPUs (Intel Xeon).", "Together these used 9.6 vCPU-minutes."]}}